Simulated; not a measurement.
{"series": "Crystals of M(C4H14NSi2)3(thf)2 (C4H14NSi2 is C[SiH](C)[N-][SiH](C)C; thf is C1CCOC1)", "what_changes": "the metal M, or the crystal's form", "about": "These values are gathered from the members' own records, and the series may have further members that aren't given here. A pair of members is compared in the methods that have both. The methods disagree on it if two put it in opposite orders, each by more than any stated margin, and it's otherwise too close to tell if one is within that margin. Signs are counted likewise. A percentage is null where the mean size is within the margin. Agreement between methods doesn't show that they're right.", "quantities": [{"quantity": "the static energy of sublimation, in kJ/mol", "methods_and_checks": ["Plane-wave PAW DFT in VASP 6.6.1, at 520 eV, without spin–orbit coupling. rev-vdW-DF2 relaxed the crystal, with its cell and in its starting symmetry unless a mode at Γ proved clearly unstable, and the free molecule. r²SCAN-D4, r²SCAN+rVV10 and, in all but the dearest crystals, PBE0-D4 are single points on those structures. The compound is taken to stay this crystal and to evaporate whole: melting, other crystal forms, the loss of a ligand and decomposition weren't calculated, so a value doesn't show that it can be sublimed. In a check against measurements, rev-vdW-DF2 met our marks for enthalpies and temperatures, but missed our mark for changes between like compounds. They're mostly halides, carbonyls, cyclopentadienyls and β-diketonates, with no amide or alkoxide. Some vibrations, single points and gases' shapes were redone after its first scores. On 69 measured crystals the enthalpy's mean error was 13% in rev-vdW-DF2, 13% in r²SCAN-D4, 19% in r²SCAN+rVV10 and 11% in PBE0-D4, with biases of +8%, +3%, +17% and +3%. Part of that is the measurements', as two of one compound differ by 13% on average, in the 39 that have several. In rev-vdW-DF2 the change between 92 like pairs was off by 14 kJ/mol (81% of its mean size), with the right sign in 40 of the 53 changes of 10 kJ/mol or more. On 29, the kelvins at which a measured pressure is reached were off by 8%, 12%, 8% and 12%, in that order of methods, and the pressures by a mean 1.0, 1.6, 1.0 and 1.7 powers of ten. For the 16 metal-organics, hypothetical packings included, log10 of the calculated pressure over the measured one averaged +1.2, +1.9, +0.1 and +2.4, and 9 M(acac)3's entropies of sublimation were 12 to 20% too high, which r²SCAN+rVV10's high enthalpies offset. Hypothetical packings were off by 24% in 25 enthalpies and 15% in 6 temperatures, in rev-vdW-DF2. The worst temperature, ZrBr4's, was off by -44%."], "members": [{"member": "Sm(C4H14NSi2)3(thf)2 in P2_1/c, COD 8101296", "rev-vdW-DF2": 172.2, "r²SCAN-D4": 148.9, "r²SCAN+rVV10": 170.4, "PBE0-D4": 146.8}, {"member": "Eu(C4H14NSi2)3(thf)2 in P2_1/c, COD 7032542", "rev-vdW-DF2": 172.4, "r²SCAN-D4": 149.1, "r²SCAN+rVV10": 170.8, "PBE0-D4": 146.7}], "agreement": {"margin": 2.0, "all methods": {"on_each_member's_sign": {"agree": 2, "disagree": 0}, "on_each_pair's_order": {"agree": 0, "disagree": 0, "too_close_to_tell": 1}}, "r²SCAN-D4 against rev-vdW-DF2": {"on_each_member's_sign": {"agree": 2, "disagree": 0}, "on_each_pair's_order": {"agree": 0, "disagree": 0, "too_close_to_tell": 1}, "mean_difference": -23.3, "mean_absolute_difference_as_percent_of_the_mean_size": 13.5, "mean_absolute_difference_in_changes_between_members_as_percent_of_their_mean_size": null}, "r²SCAN+rVV10 against rev-vdW-DF2": {"on_each_member's_sign": {"agree": 2, "disagree": 0}, "on_each_pair's_order": {"agree": 0, "disagree": 0, "too_close_to_tell": 1}, "mean_difference": -1.7, "mean_absolute_difference_as_percent_of_the_mean_size": 1.0, "mean_absolute_difference_in_changes_between_members_as_percent_of_their_mean_size": null}, "PBE0-D4 against rev-vdW-DF2": {"on_each_member's_sign": {"agree": 2, "disagree": 0}, "on_each_pair's_order": {"agree": 0, "disagree": 0, "too_close_to_tell": 1}, "mean_difference": -25.5, "mean_absolute_difference_as_percent_of_the_mean_size": 14.8, "mean_absolute_difference_in_changes_between_members_as_percent_of_their_mean_size": null}}}]}